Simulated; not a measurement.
{"formula": "SmPd2Al3", "space_group": "P6/mmm", "property": "sound speeds, the Debye temperature, and rough estimates of the thermal conductivity", "method": {"name": "Christoffel's equation for sound, starting from the crystal as relaxed in rVV10", "program": "VASP 6.6.1", "run_in": "rVV10", "by_quantity": ["Debye temperature, longitudinal speed of sound, transverse speed of sound: rVV10, from the elastic constants"], "in_general": "The elastic constants, from strained cells in the ground state's own method, give the speeds and the Debye temperature. Cahill's model gives the conductivity of a glass, and Slack's formula a rough one for the crystal, with no scattering calculated and the anharmonicity guessed from Poisson's ratio. In our test on 51 measured crystals, with r²SCAN's elastic constants, Slack's was typically off by a factor of 2.6, either way. The ground state's own program gives the stresses. Our own scripts fit the elastic constants to them, and apply the published formulas.", "caveats": ["Our PAW files hold the 4f electrons of Sm in the core, as those of a trivalent ion, so its 4f moments and levels are left out unless a method treats that shell by name."]}, "structure": {"cell": {"a": 5.45, "c": 4.273}, "sites": [["Sm", "1a", 0, 0, 0], ["Pd", "2c", "1/3", "2/3", 0], ["Al", "3g", 0.5, 0, 0.5]], "relaxed_in": "rVV10", "starting_structure": "a measured one from the Crystallography Open Database"}, "values": {"longitudinal_sound_speed_of_a_polycrystal_in_km/s": 5.31, "shear_sound_speed_of_a_polycrystal_in_km/s": 2.95, "Debye_mean_of_the_sound_speeds_in_km/s": 3.29, "highest_sound_speed_in_any_direction_in_km/s": 5.75, "lowest_sound_speed_in_any_direction_in_km/s": 2.86, "acoustic_impedance_of_a_polycrystal_in_MRayl": 35.6, "Debye_temperature_from_the_elastic_constants_in_K": 371, "least_lattice_thermal_conductivity_at_300_K_by_Cahill's_model_in_W/(m_K)": 0.81, "lattice_thermal_conductivity_at_300_K_by_Slack's_formula_in_W/(m_K)": null}, "notes_on_the_results": {"notes": ["Sound, from the elastic constants by VASP's rVV10: in a polycrystal 5.31 km/s lengthwise and 2.95 in shear, from a bulk modulus of 111 GPa, a shear modulus of 58.5 GPa and a density of 6.71 g/cm³. Its acoustic impedance is 35.6 MRayl.", "The three waves' speeds in km/s are 5.17, 2.93 and 2.86 along a; 5.75, 2.93 and 2.93 along c. Over all directions they range from 2.86 to 5.75.", "Debye temperature: 371 K, from a mean speed of 3.29 km/s, which is over the single crystal's directions and weights the slowest waves most.", "Cahill's model gives 0.81 W/(m K) at 300 K for the conductivity that its lattice would have as a glass, which is roughly the least that it could have.", "In rVV10 it is a metal, whose electrons carry and scatter heat, so Slack's estimate is left out."]}, "run_times": {"this_calculation": ["The learned potential PET-OMat, finite-difference Hessian to precondition DFT's relaxation, 4 runs (6 atoms): 1 to 9 s each on 4 vCPUs (AMD EPYC), summing to 20 s.", "VASP, rVV10 relaxation in a fixed cell for the elastic constants, 4 runs (6 atoms, 2,704 k-points): from 1.9 min (1 step) to 14 min (3 steps) on 16 vCPUs, summing to 29 min.", "Together these used 7.7 vCPU-hours."]}}